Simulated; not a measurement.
{"formula": "Na5AgBr6", "space_group": "C2/m", "property": "refractive index and optical absorption", "method": {"name": "r²SCAN+rVV10 by independent particles, moved to HSE06's gap, without excitons, local fields, phonons or spin–orbit coupling", "program": "dft", "known_error": "In our tests on 54 crystals with direct gaps over 1.2 eV, it missed the refractive index measured below the gap by 3% on average, while Abbe numbers were about a quarter too high, and absorption near the edge was often only half the measured."}, "notes": ["The onsets rest on HSE06's gap, which is too narrow in such halides, and leave out excitons, which lower a real edge and so take back part of that error. In our tests on five, that gap lay from 1.5 eV under the measured edge of absorption to 0.3 above it.", "The remaining notes are on the crystal's structure and ground state.", "r²SCAN+rVV10 puts Cu's and Ag's filled d levels too high, so such a compound's gap is typically 1 to 2 eV too narrow, and can close."], "structure": {"cell": {"a": 7.186, "b": 12.45, "c": 7.185, "beta": 109.44}, "sites": [["Na", "2a", 0, 0, 0], ["Na", "4g", 0, 0.3338, 0], ["Na", "4h", 0, 0.1668, 0.5], ["Ag", "2d", 0, 0.5, 0.5], ["Br", "4i", 0.2525, 0, 0.747], ["Br", "8j", 0.248, 0.3349, 0.7486]], "relaxed_in": "r²SCAN+rVV10", "starting_structure": "a calculated one from the Alexandria database"}, "values": {"refractive_index_at_long_wavelengths": 1.76, "electronic_permittivity": 3.09, "refractive_index_at_589_nm": 1.79, "birefringence_at_long_wavelengths": 0.001, "birefringence_at_589_nm": 0.001, "abbe_number": 34, "onset_of_direct_absorption_at_1_per_μm_eV": 5.11, "onset_above_band_gap_eV": 0.86, "onset_of_direct_absorption_at_10_per_μm_eV": 5.95, "direct_absorption_at_589_nm_per_μm": 0, "efficiency_of_an_ideal_solar_cell_0.5_μm_thick_by_direct_absorption_percent": 0.0}, "ground_state": {"method": "r²SCAN+rVV10", "program": "dft", "energy_above_hull_meV_per_atom": 7, "magnetic_order": "none"}, "notes_on_the_results": {"notes": ["Every transition is moved up by 0.79 eV, which makes the least direct gap 4.44 eV, as in HSE06. The band gap in HSE06 is 4.25 eV, and without phonons nothing is absorbed between the two.", "The transition across r²SCAN+rVV10's least direct gap, at Γ, is forbidden or nearly so: its Kane energy 2|p|²/m is under 0.01 eV. The first transition at that point whose mean Kane energy is 1 eV or more lies 0.80 eV higher.", "Direct absorption that is under 1 per μm, but can still matter in a thick piece, begins at the least direct gap of 4.44 eV.", "Some polarisation reaches 1 per μm at 4.98 eV, and at 5.21 eV all of them do, a spread of 0.23 eV. The first polarisation lies at 49° from c and the last at 23° from a, 84° apart.", "Up to 11 eV, the mean ε₂, smoothed by 0.1 eV, has peaks of 3.2 at 7.0 eV and 5.2 at 9.4 eV."]}, "run_times": {"this_property": ["HSE06 single point with band energies (12 atoms, 3×3×3 k-mesh, bands at 6 k-points): 17 s on 16 vCPUs (Intel Xeon).", "r²SCAN+rVV10 single point with independent-particle optics (12 atoms, 4×4×4 k-mesh, 109 bands, k·p interpolation between the k-points): 50 s on 4 vCPUs (AMD EPYC).", "r²SCAN+rVV10 single point with independent-particle optics (12 atoms, 4×4×4 k-mesh, 1 k-point for the optics, 28 empty bands): 18 s on 4 vCPUs (AMD EPYC).", "Together these used 9.1 vCPU-minutes."]}}